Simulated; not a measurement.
{"formula": "La3Pd7Ge4", "space_group": "C2/m", "property": "optical response and colour of a metal", "method": {"name": "r²SCAN", "program": "dft", "known_error": "In our tests on 21 metals, its reflectance near 633 nm missed the measured one by 4 percentage points in the median, but by 19 to 28 in copper, TiN and AuAl₂, and in an earlier test by 38 in VN."}, "notes": ["The spectrum is that of independent particles, without local fields or spin–orbit coupling. The free electrons' damping isn't calculated, but taken as 0.1 eV. The transitions between bands are smeared by 0.1 eV, and their lifetimes, which would smooth peaks and dips, are left out.", "A reflectance is a flat surface's at normal incidence, and the colour is that of its mirror reflection in daylight. They and ε are means over polarisations. The film is free-standing and has that mean ε, and the sunlight is AM1.5G. The sphere is far smaller than the wavelength, and a value for a range is a mean over photon energy.", "r²SCAN misplaces the f levels of La, so the transitions from or to them are unreliable.", "The lowest plasmon is taken as the first energy at which ε₁ rises through zero with an ε₂ under 2, or under 5 if that zero is sharp. The strongest peak of energy loss can lie far higher. Over 8 eV ε₁ often grazes zero, so the plasmon can be many eV wide, and another zero could have counted. Its energy hasn't been tested against measurement."], "values": {"unscreened_plasma_energy_of_free_electrons_eV": 2.67, "least_unscreened_plasma_energy_over_polarisations_eV": 2.33, "polarisation_of_plasmon_and_onset": "in the direction in which the crystal conducts best", "lowest_plasmon_eV": 12.98, "interband_onset_eV": null, "reflectance_percent": {"450 nm": 48, "550 nm": 50, "633 nm": 48, "650 nm": 48}, "permittivity_at_633_nm": {"ε1": 3.1, "ε2": 17}, "interband_ε2": {"0.5 eV": 73, "0.75 eV": 45, "1 eV": 30, "1.25 eV": 23, "1.5 eV": 21, "2 eV": 18, "3 eV": 12, "5 eV": 7.1}, "colour_CIELAB": {"L*": 76, "a*": -2, "b*": 2, "C*": 3}, "sunlight_absorbed_by_an_opaque_piece_percent": 46, "daylight_through_a_10_nm_film_percent": 27, "width_of_hyperbolic_range_eV": 0.0, "absorption_of_a_small_sphere_in_water_um2_per_um3": {"400 to 700 nm": 16, "700 to 1350 nm": 6.4}, "mean_interband_ε2_from_800_to_2500_nm": 35}, "structure": {"cell": {"a": 16.246, "b": 4.197, "c": 9.779, "beta": 126.22}, "sites": [["La", "2a", 0, 0, 0], ["La", "4i", 0.3268, 0, 0.3314], ["Pd", "2c", 0, 0, 0.5], ["Pd", "4i", 0.1702, 0, 0.4226], ["Pd", "4i", 0.3053, 0, 0.9662], ["Pd", "4i", 0.4925, 0, 0.727], ["Ge", "4i", 0.11, 0, 0.8277], ["Ge", "4i", 0.3348, 0, 0.7261]], "relaxed_in": "r²SCAN", "starting_structure": "a calculated one from the Alexandria database"}, "ground_state": {"method": "r²SCAN", "program": "dft", "energy_above_hull_meV_per_atom": 34, "magnetic_order": "none"}, "notes_on_the_results": {"notes": ["The free electrons' plasma energy is 2.67 eV (3.1 along b, 2.6 at 15° from c and 2.3 at 52° from a). The plasmon is given for light polarised in the direction in which the crystal conducts best. That polarisation's ε₁ first rises through zero at 1.36 eV, but with an ε₂ of 21 that is too damped to count as a plasmon. The lowest zero that is sharp, or has little loss, is the plasmon at 12.98 eV.", "For light polarised in the direction in which the crystal conducts best, the ε₂ of the transitions between bands is already over 1 at 0.3 eV, the lowest energy that is looked at, so no onset is given. A clear window, in which it stays under 1 just above the plasmon, is looked for only where the plasmon lies under 5 eV.", "At 633 nm, by axis, ε is 2.1 + 22i along b, 2.8 + 16i at 6° from a and 4.3 + 14i nearly perpendicular to the ab plane. Depending on the polarisation, the reflectance runs from 43 to 54%, a contrast of 11 points.", "The absorption of a small sphere of it in water has no strong, clear peak between 0.5 and 5 eV, but rises to 62 μm² per μm³ by 5 eV. The sphere's plasmon needs ε₁ near −3.5 and a small ε₂.", "From 2.04 eV to 4.75 eV, ε₁ is negative for one polarisation and positive for another, and that is the widest of several such stretches. But to count as hyperbolic it has to be larger in size than ε₂ in both, and no such range is 0.05 eV wide. Within that stretch it comes nearest at 2.32 eV, where ε is −3.6 + 16i along b and 4.2 + 16i at 13° from c."]}, "run_times": {"this_property": ["r²SCAN single point with independent-particle optics (14 atoms, 288 k-points, 258 bands, k·p interpolation between the k-points): 1.7 min on 16 vCPUs (AMD EPYC)."]}}